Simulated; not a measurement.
{"formula": "MnSb4SeS6", "space_group": "C2/m", "property": "electric field gradients and quadrupole couplings", "method": {"name": "r²SCAN+rVV10", "program": "dft", "known_error": "In our tests on 74 crystals, none a known magnet or with a U, 83 quadrupole couplings lay typically 10% from the measured ones, but small ones can be far off, and in four salts with nearly degenerate d orbitals Fe's Mössbauer splittings were mostly 1.6 to 3 times too large."}, "notes": ["The gradients are for atoms at rest. Vzz is the tensor's principal value of largest size. A coupling is the size of eQVzz/h, for the isotope's tabulated quadrupole moment Q (Stone, IAEA, INDC(NDS)-0833, 2021). A site's number counts its element's sites in the structure's order.", "Spin–orbit coupling is left out, which can move the gradients at and beside Sb. In our tests it moved some heavy elements' by next to nothing, and Bi's in Bi₂Se₃ by over half.", "The gradients are those of the magnetic state, whose order, uneven filling of the orbitals or slight distortion can give a site a gradient or an asymmetry that the structure's symmetry forbids. Where it makes a site's atoms differ, the largest is given. An NQR line leaves out the hyperfine field of that order, which would split it.", "The remaining notes are on the crystal's structure and ground state.", "A non-collinear magnetic order, of which none was calculated, may be lower.", "Without a U, the gap in r²SCAN+rVV10 of a compound with moments on an open d shell can be several times too narrow.", "With spin–orbit coupling a gap in r²SCAN+rVV10 is usually too narrow, so it needn't be nearer the real one than the gap without.", "r²SCAN+rVV10 can choose the wrong magnetic order, or give one to a crystal that really has none."], "values": {"sites": {"Mn": {"Vzz_1e21_V_per_m2": -6.17, "asymmetry": 0.04, "isotope": "55Mn", "quadrupole_coupling_size_MHz": 49.3, "highest_NQR_line_MHz": 14.8}, "Sb1": {"Vzz_1e21_V_per_m2": -2.26, "asymmetry": 0.75, "Vzz_axis": "at 30° to its shortest bond (to S)", "isotope": "121Sb", "quadrupole_coupling_size_MHz": 29.6, "highest_NQR_line_MHz": 8.17}, "Sb2": {"Vzz_1e21_V_per_m2": -21.0, "asymmetry": 0.11, "Vzz_axis": "at 22° to its shortest bond (to S)", "isotope": "121Sb", "quadrupole_coupling_size_MHz": 275, "highest_NQR_line_MHz": 82.4}, "Se": {"Vzz_1e21_V_per_m2": -31.5, "asymmetry": 0.15}, "S1": {"Vzz_1e21_V_per_m2": -8.65, "asymmetry": 0.35, "isotope": "33S", "quadrupole_coupling_size_MHz": 14.5, "highest_NQR_line_MHz": 7.4}, "S2": {"Vzz_1e21_V_per_m2": 3.16, "asymmetry": 0.48, "isotope": "33S", "quadrupole_coupling_size_MHz": 5.31, "highest_NQR_line_MHz": 2.76}, "S3": {"Vzz_1e21_V_per_m2": 8.31, "asymmetry": 0.3, "isotope": "33S", "quadrupole_coupling_size_MHz": 14.0, "highest_NQR_line_MHz": 7.08}}}, "structure": {"cell": {"a": 12.874, "b": 3.909, "c": 11.935, "beta": 105.19}, "sites": [["Mn", "2a", 0, 0, 0], ["Sb", "4i", 0.1269, 0, 0.4301], ["Sb", "4i", 0.3271, 0, 0.1532], ["Se", "2d", 0, 0.5, 0.5], ["S", "4i", 0.0327, 0, 0.8068], ["S", "4i", 0.2529, 0, 0.6331], ["S", "4i", 0.3502, 0, 0.9528]], "relaxed_in": "r²SCAN+rVV10", "starting_structure": "a calculated one, made by putting other elements into a structure from the Materials Project or the Crystallography Open Database and relaxing it with the learned potential PET-OMat"}, "ground_state": {"method": "r²SCAN+rVV10", "program": "dft", "energy_above_hull_meV_per_atom": 27, "magnetic_order": "antiferromagnetic"}, "notes_on_the_results": {"notes": ["By Löwdin's projections, Sb1's p orbital along the axis of Vzz holds 0.79 electrons, and the two across it 0.78 each on average; Sb2's p orbital along the axis of Vzz holds 0.88 electrons, and the two across it 0.73 each on average. These counts move charge from anions to cations, so they compare only between sites with like neighbours, and to about 0.03 electron. In our tests an imbalance of under 0.2 electron followed the gradient poorly."]}, "run_times": {"this_property": ["r²SCAN+rVV10 single point with electric field gradients (24 atoms, 96 k-points, spin-polarised): 54 s on 16 vCPUs (AMD EPYC).", "r²SCAN+rVV10 single point (24 atoms, 96 k-points, spin-polarised): 68 s on 16 vCPUs (AMD EPYC).", "Together these used 33 vCPU-minutes."]}}